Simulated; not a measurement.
{"material": "Cu(001) on Ti-ended Ti₅Si₃(0001) (Mn₅Si₃ structure)", "family": "metal films on silicides and a germanide", "design": {"metal": "Cu(001)", "substrate": "Ti5Si3(0001):Ti"}, "interface": "Cu(001) on Ti-ended Ti₅Si₃(0001) (Mn₅Si₃ structure)", "metal_structure": "fcc", "model": "A clean film on a clean face, at 0 K. It is strained to a common cell with at least six of its atoms to a layer, and never to a smaller one or a multiple of that, even where the two lattices match, so it usually meets the face at many different sites. The work of adhesion is the work to part them, or twice the metal's surface energy if that is less. The contact angle follows from it by the Young–Dupré equation.", "method": "r²SCAN+rVV10 with PAW at 450 eV, in the DFT code. The learned potential PET-MAD searched for the face's reconstruction and the film's placing, and DFT relaxed the lowest that it found, with the ceramic's lower half held and the film's outer layers rigid. There is no dipole correction. Each material's crystal and surface energy, and an insulator's band edges, were calculated once beforehand, and aren't among this design's timed runs.", "check_against_measurements": {"summary": "No measurement of wetting was found for these crystals, so the values are unchecked. On insulating oxides and halides, the same method's changes were 0.73 J/m² off, against 0.84 for predicting none.", "properties": {}}, "warnings": ["This face's ending names its highest atoms, or an ionic crystal's highest cation, which needn't make up its whole outer plane."], "caution": "Some of these results are doubtful; see the notes after them.", "work_of_adhesion_J_per_m2": 3.53, "work_to_part_J_per_m2": 3.53, "work_to_part_before_sides_relax_J_per_m2": 4.78, "work_to_part_by_PET_MAD_J_per_m2": 3.09, "given_back_as_sides_relax_J_per_m2": {"film": 1.01, "ceramic": 0.24}, "contact_angle_degrees": 42, "metal_surface_energy_J_per_m2": 2.02, "ceramic_surface_energy_mean_of_both_faces_J_per_m2": 2.35, "first_layer_above_highest_ceramic_atom_angstrom": 0.87, "first_layer_to_nearest_ceramic_atom": {"Cu–Ti": {"least_angstrom": 2.51, "mean_angstrom": 2.63, "film_atoms": 15, "film_atoms_near_the_least": 14, "near_means_within_angstrom": 0.35}, "Cu–Si": {"least_angstrom": 2.27, "mean_angstrom": 2.91, "film_atoms": 15, "film_atoms_near_the_least": 6, "near_means_within_angstrom": 0.35}}, "in_the_top_angstrom_of_a_cell_of_the_bare_face": "2 Ti", "area_angstrom2": 95.7, "film_principal_strains": [0.0225, -0.0161], "angle_as_laid_between_film_shortest_in_plane_bond_and_face_shortest_repeat_degrees": 0.0, "k_mesh": [4, 2, 1], "crystals": ["Ti₅Si₃ is indexed in P63/mcm, with a = 7.432 Å, c = 5.100 Å, as DFT relaxed it. It started from the Crystallography Open Database's entry 1541130, which PET-MAD relaxed first."], "structure_relaxed_by_PET_MAD": {"cell_angstrom": [[-3.716, 6.436, 0.0], [-11.148, -6.436, 0.0], [0.0, 0.0, 26.754]], "elements": ["Ti", "Ti", "Ti", "Ti", "Ti", "Ti", "Si", "Si", "Si", "Si", "Si", "Si", "Ti", "Ti", "Ti", "Ti", "Ti", "Ti", "Ti", "Ti", "Ti", "Ti", "Si", "Si", "Si", "Si", "Si", "Si", "Ti", "Ti", "Ti", "Ti", "Ti", "Ti", "Ti", "Ti", "Ti", "Ti", "Si", "Si", "Si", "Si", "Si", "Si", "Ti", "Ti", "Ti", "Ti", "Ti", "Ti", "Ti", "Ti", "Ti", "Ti", "Si", "Si", "Si", "Si", "Si", "Si", "Ti", "Ti", "Ti", "Ti", "Cu", "Cu", "Cu", "Cu", "Cu", "Cu", "Cu", "Cu", "Cu", "Cu", "Cu", "Cu", "Cu", "Cu", "Cu", "Cu", "Cu", "Cu", "Cu", "Cu", "Cu", "Cu", "Cu", "Cu", "Cu", "Cu", "Cu", "Cu", "Cu", "Cu", "Cu", "Cu", "Cu", "Cu", "Cu", "Cu", "Cu", "Cu", "Cu", "Cu", "Cu", "Cu", "Cu", "Cu", "Cu", "Cu", "Cu", "Cu", "Cu", "Cu", "Cu", "Cu", "Cu", "Cu", "Cu", "Cu", "Cu", "Cu", "Cu", "Cu"], "positions_angstrom": [[-5.559, 0.001, 5.673], [-12.991, 0.001, 5.673], [-4.653, 4.814, 5.672], [-8.369, -1.622, 5.672], [-12.084, -4.812, 5.672], [-8.368, 1.624, 5.672], [-2.872, 0.001, 5.5], [-10.304, 0.001, 5.5], [-5.994, 2.489, 5.5], [-9.71, -3.947, 5.5], [-13.426, -2.487, 5.503], [-5.994, -2.487, 5.503], [-3.716, 2.146, 6.614], [-11.147, 2.146, 6.614], [-3.714, -2.144, 6.614], [-11.146, -2.144, 6.614], [-1.835, 0.001, 8.087], [-9.267, 0.001, 8.087], [-6.514, 1.591, 8.088], [-10.23, -4.845, 8.088], [-13.945, -1.59, 8.089], [-6.513, -1.59, 8.089], [-4.486, 0.0, 8.052], [-11.918, 0.0, 8.052], [-5.188, 3.886, 8.053], [-8.904, -2.55, 8.053], [-12.62, -3.885, 8.052], [-8.904, 2.551, 8.052], [-3.716, -2.145, 9.327], [-11.148, -2.145, 9.327], [-3.716, 2.145, 9.327], [-7.432, -4.291, 9.327], [-5.575, -0.002, 10.61], [-13.009, 0.004, 10.635], [-4.624, 4.842, 10.569], [-8.363, -1.605, 10.637], [-0.925, 1.612, 10.62], [-8.353, 1.601, 10.616], [-2.912, -0.001, 10.593], [-10.358, 0.001, 10.654], [-5.962, 2.534, 10.641], [-9.689, -3.9, 10.636], [-2.237, 3.911, 10.637], [-5.985, -2.539, 10.624], [-3.672, 2.125, 11.906], [-11.172, 2.153, 11.965], [-3.745, -2.128, 11.894], [-11.137, -2.147, 11.979], [-1.774, -0.005, 13.071], [-9.226, 0.005, 13.187], [-6.524, 1.565, 13.172], [-10.239, -4.886, 13.163], [-2.819, 4.881, 13.172], [-6.518, -1.565, 13.128], [-4.423, 0.008, 13.17], [-11.863, 0.002, 13.189], [-5.214, 3.833, 12.966], [-8.927, -2.583, 13.254], [-1.474, 2.587, 13.203], [-8.937, 2.592, 13.119], [-7.384, 4.259, 14.533], [-11.186, -2.122, 14.748], [-3.735, 2.22, 14.552], [-11.126, 2.139, 14.72], [-12.343, 4.328, 15.595], [-11.054, 6.276, 15.267], [-8.751, 6.497, 15.472], [-6.375, 6.501, 15.492], [-16.197, 2.136, 15.618], [-13.683, 2.255, 15.657], [-9.647, 4.112, 15.616], [-6.462, 4.506, 16.913], [-4.866, 4.512, 15.119], [-14.939, 0.111, 15.493], [-13.748, 6.448, 15.74], [-12.184, 8.337, 15.288], [-9.692, 8.792, 15.745], [-6.263, 10.685, 15.748], [-16.27, 6.452, 15.448], [-13.903, 4.745, 17.557], [-12.068, 6.653, 17.495], [-9.622, 7.405, 17.679], [-7.326, 8.423, 17.238], [-5.016, 10.05, 17.669], [-12.522, 2.696, 17.651], [-10.84, 4.527, 17.569], [-8.473, 5.295, 17.64], [-5.79, 6.631, 17.738], [-3.714, 7.979, 17.668], [-11.497, 0.435, 17.653], [-10.015, 2.222, 17.224], [-7.728, 2.694, 17.463], [-4.302, 4.279, 17.532], [-2.506, 5.843, 17.648], [-12.217, 4.458, 19.473], [-9.988, 5.745, 19.473], [-7.758, 7.033, 19.473], [-5.529, 8.32, 19.473], [-14.447, 3.171, 19.473], [-10.979, 2.313, 19.473], [-8.749, 3.6, 19.473], [-6.52, 4.887, 19.473], [-4.29, 6.174, 19.473], [-13.208, 1.026, 19.473], [-13.456, 6.604, 19.473], [-11.226, 7.891, 19.473], [-8.997, 9.178, 19.473], [-6.767, 10.465, 19.473], [-15.686, 5.316, 19.473], [-13.952, 4.887, 21.254], [-11.722, 6.174, 21.254], [-9.492, 7.462, 21.254], [-7.263, 8.749, 21.254], [-5.033, 10.036, 21.254], [-12.713, 2.742, 21.254], [-10.483, 4.029, 21.254], [-8.254, 5.316, 21.254], [-6.024, 6.604, 21.254], [-3.795, 7.891, 21.254], [-11.474, 0.597, 21.254], [-9.245, 1.884, 21.254], [-7.015, 3.171, 21.254], [-4.786, 4.458, 21.254], [-2.556, 5.746, 21.254]]}, "structure_relaxed_by_DFT": {"cell_angstrom": [[-3.716, 6.436, 0.0], [-11.148, -6.436, 0.0], [0.0, 0.0, 26.754]], "elements": ["Ti", "Ti", "Ti", "Ti", "Ti", "Ti", "Si", "Si", "Si", "Si", "Si", "Si", "Ti", "Ti", "Ti", "Ti", "Ti", "Ti", "Ti", "Ti", "Ti", "Ti", "Si", "Si", "Si", "Si", "Si", "Si", "Ti", "Ti", "Ti", "Ti", "Ti", "Ti", "Ti", "Ti", "Ti", "Ti", "Si", "Si", "Si", "Si", "Si", "Si", "Ti", "Ti", "Ti", "Ti", "Ti", "Ti", "Ti", "Ti", "Ti", "Ti", "Si", "Si", "Si", "Si", "Si", "Si", "Ti", "Ti", "Ti", "Ti", "Cu", "Cu", "Cu", "Cu", "Cu", "Cu", "Cu", "Cu", "Cu", "Cu", "Cu", "Cu", "Cu", "Cu", "Cu", "Cu", "Cu", "Cu", "Cu", "Cu", "Cu", "Cu", "Cu", "Cu", "Cu", "Cu", "Cu", "Cu", "Cu", "Cu", "Cu", "Cu", "Cu", "Cu", "Cu", "Cu", "Cu", "Cu", "Cu", "Cu", "Cu", "Cu", "Cu", "Cu", "Cu", "Cu", "Cu", "Cu", "Cu", "Cu", "Cu", "Cu", "Cu", "Cu", "Cu", "Cu", "Cu", "Cu", "Cu", "Cu"], "positions_angstrom": [[-5.559, 0.001, 5.673], [-12.991, 0.001, 5.673], [-4.653, 4.814, 5.672], [-8.369, -1.622, 5.672], [-12.084, -4.812, 5.672], [-8.368, 1.624, 5.672], [-2.872, 0.001, 5.5], [-10.304, 0.001, 5.5], [-5.994, 2.489, 5.5], [-9.71, -3.947, 5.5], [-13.426, -2.487, 5.503], [-5.994, -2.487, 5.503], [-3.716, 2.146, 6.614], [-11.147, 2.146, 6.614], [-3.714, -2.144, 6.614], [-11.146, -2.144, 6.614], [-1.835, 0.001, 8.087], [-9.267, 0.001, 8.087], [-6.514, 1.591, 8.088], [-10.23, -4.845, 8.088], [-13.945, -1.59, 8.089], [-6.513, -1.59, 8.089], [-4.486, 0.0, 8.052], [-11.918, 0.0, 8.052], [-5.188, 3.886, 8.053], [-8.904, -2.55, 8.053], [-12.62, -3.885, 8.052], [-8.904, 2.551, 8.052], [-3.716, -2.145, 9.327], [-11.148, -2.145, 9.327], [-3.716, 2.145, 9.327], [-7.432, -4.291, 9.327], [-5.585, -0.0, 10.584], [-13.012, 0.003, 10.618], [-4.624, 4.847, 10.539], [-8.364, -1.607, 10.621], [-0.922, 1.606, 10.598], [-8.35, 1.598, 10.59], [-2.919, -0.002, 10.575], [-10.361, 0.0, 10.646], [-5.957, 2.54, 10.641], [-9.688, -3.902, 10.627], [-2.235, 3.908, 10.628], [-5.983, -2.542, 10.614], [-3.668, 2.119, 11.875], [-11.171, 2.153, 11.935], [-3.741, -2.124, 11.861], [-11.135, -2.153, 11.95], [-1.764, -0.011, 13.013], [-9.208, 0.002, 13.137], [-6.524, 1.554, 13.14], [-10.241, -4.897, 13.109], [-2.812, 4.884, 13.142], [-6.522, -1.564, 13.078], [-4.408, 0.01, 13.145], [-11.845, 0.001, 13.17], [-5.212, 3.822, 12.937], [-8.935, -2.6, 13.242], [-1.478, 2.584, 13.181], [-8.936, 2.601, 13.102], [-7.38, 4.262, 14.45], [-11.199, -2.128, 14.674], [-3.74, 2.221, 14.49], [-11.116, 2.134, 14.652], [-12.354, 4.322, 15.533], [-11.048, 6.25, 15.223], [-8.755, 6.493, 15.402], [-6.379, 6.516, 15.413], [-16.201, 2.138, 15.541], [-13.694, 2.254, 15.584], [-9.627, 4.096, 15.549], [-6.508, 4.521, 16.797], [-4.868, 4.526, 15.068], [-14.942, 0.112, 15.43], [-13.734, 6.443, 15.674], [-12.167, 8.313, 15.232], [-9.69, 8.794, 15.676], [-6.286, 10.678, 15.702], [-16.28, 6.452, 15.385], [-13.92, 4.745, 17.472], [-12.045, 6.627, 17.424], [-9.586, 7.419, 17.602], [-7.266, 8.554, 17.195], [-5.012, 10.032, 17.589], [-12.538, 2.695, 17.568], [-10.835, 4.493, 17.482], [-8.491, 5.284, 17.558], [-5.838, 6.638, 17.654], [-3.722, 7.954, 17.58], [-11.5, 0.446, 17.571], [-9.988, 2.198, 17.16], [-7.708, 2.692, 17.382], [-4.374, 4.392, 17.49], [-2.489, 5.833, 17.564], [-12.222, 4.456, 19.367], [-9.993, 5.743, 19.367], [-7.763, 7.03, 19.367], [-5.534, 8.318, 19.367], [-14.452, 3.169, 19.367], [-10.984, 2.311, 19.367], [-8.754, 3.598, 19.367], [-6.524, 4.885, 19.367], [-4.295, 6.172, 19.367], [-13.213, 1.023, 19.367], [-13.461, 6.601, 19.367], [-11.231, 7.889, 19.367], [-9.002, 9.176, 19.367], [-6.772, 10.463, 19.367], [-15.69, 5.314, 19.367], [-13.956, 4.885, 21.147], [-11.727, 6.172, 21.147], [-9.497, 7.46, 21.147], [-7.268, 8.747, 21.147], [-5.038, 10.034, 21.147], [-12.718, 2.74, 21.147], [-10.488, 4.027, 21.147], [-8.259, 5.314, 21.147], [-6.029, 6.601, 21.147], [-3.8, 7.889, 21.147], [-11.479, 0.594, 21.147], [-9.25, 1.882, 21.147], [-7.02, 3.169, 21.147], [-4.79, 4.456, 21.147], [-2.561, 5.743, 21.147]]}, "notes_on_the_results": {"warnings": ["The first layer's atoms have moved sideways against one another by 1.1 Å in rms, so that layer has turned or rearranged under the rest of the film, and the results are for that structure. In PET-MAD this placing takes 3.09 J/m² to part, against a median of 3.06 for all 16.", "The ceramic's top, from which the height is taken, is at its highest Ti, and 0.25 Å above the bare face's. Of the atoms in its outer 1 Å, 2 of 4 Ti have risen by 0.23 to 0.25 Å. The rest have kept their heights within 0.1 Å.", "Relaxed from where they part, the two sides would give 3.86 J/m². The work to part is less, since a side lies lower when it's relaxed as it was first made."]}, "run_times": ["search of a film's placings with PET-MAD (124 atoms): 251 s on 16 vCPUs (AMD EPYC).", "r²SCAN+rVV10 relaxation of a slab, 6 runs (60 to 124 atoms): 35 to 1,468 s each on 16 vCPUs (AMD EPYC)."]}